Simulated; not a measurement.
{"formula": "WSeS", "space_group": "P-6m2", "property": "point defect", "of": {"defect": "interstitial S"}, "method": {"name": "HSE06 supercell at one k-point, with the atoms held where r²SCAN+rVV10 left them after a search in PBEsol, and corrected for its size", "program": "VASP 6.6.1, with our DFT code for the band gap and the permittivities, and pydefect 0.10.1 for the correction", "known_error": "This sort of defect wasn't checked systematically, but donors' levels deeper than 0.1 eV were 0.3 eV from measured ones on average, and anion vacancies' 0.5 eV."}, "notes": ["Charges from 0 to −2 were calculated, in a supercell of 54 atoms whose images lie 9.7 Å apart. There, at one mean-value k-point, away from Γ, VASP relaxed nine defect structures with PBEsol, and then, with r²SCAN+rVV10, the best at each charge that the defect held. A relaxation stops, often at its first step in the second functional, once it is predicted to gain under 4 meV more in the first or 8 meV in the second, and that gain is counted. One that runs out of steps may have up to 50 meV left. The size correction (after Kumagai and Oba) uses a static permittivity of 6.0 to 14.1 by axis.", "Only its likeliest places were calculated, so a lower one may have been missed. Only the nearest neighbours are listed, so longer bonds may be left out.", "The remaining notes are on the crystal's structure and ground state.", "With spin–orbit coupling a gap in r²SCAN+rVV10 is usually too narrow, so it needn't be nearer the real one than the gap without."], "caution": "Some of these results are doubtful; see the notes after them.", "values": {"host_band_gap_eV": 1.18, "stable_charges": [0], "further_charges_may_be_stable": true, "transition_levels": []}, "structure": {"cell": {"a": 3.232, "c": 12.826}, "sites": [["W", "1a", 0, 0, 0], ["W", "1d", "1/3", "2/3", 0.5], ["Se", "2g", 0, 0, 0.3682], ["S", "2h", "1/3", "2/3", 0.1203]], "relaxed_in": "r²SCAN+rVV10", "starting_structure": "a calculated one from the Alexandria database"}, "ground_state": {"method": "r²SCAN+rVV10", "program": "our DFT code", "energy_above_hull_meV_per_atom": 13, "magnetic_order": "none"}, "notes_on_the_results": {"notes": ["VASP then ran HSE06 on one of the defect's structures and on the perfect cell, with the atoms held. Those are the states that were stable in r²SCAN or might become so, and the hybrid hasn't tested any other charge. The valence-band top is the perfect cell's highest level, moved by r²SCAN's step from its k-point to the true top, and the gap of 1.2 eV is HSE06's by our DFT code. These values leave out spin–orbit coupling, which narrows the ground state's gap by 0.11 eV.", "The defect is neutral at every Fermi level, with no level found in the gap. No positive state was found to be stable in the gap. No negative state was found to be stable in the gap.", "Counting from the valence-band top, the study from r²SCAN+rVV10's energies, in the same gap, has no level in the gap.", "At a charge of 0, it has 1 S at 1.94 Å and 1 Se at 2.44 Å.", "At a charge of 0 at least one starting structure didn't settle, or rearranged the whole cell, and is left out. No run was made at a positive charge, since the search stops where PBEsol shows no level of the defect's own for more holes, so such a state isn't ruled out.", "The remaining notes are on the crystal's structure and ground state.", "The crystal's relaxation began in space group P3m1 with 6 atoms in the primitive cell, and ended within 0.03 Å of the higher symmetry of space group P-6m2.", "At its size, the gap in r²SCAN+rVV10 is typically 20 to 40% too narrow, by our tests, and can be under half the real one."]}, "run_times": {"this_property": ["Our DFT code, r²SCAN single point, 2 runs (6 atoms): 5 s (98 k-points) and 6 s (432 k-points) on 4 vCPUs (AMD EPYC).", "Our DFT code, r²SCAN single point with band energies, 3 runs (6 atoms): from 6 s (243 k-points, bands at 4 k-points) to 14 s (300 k-points, bands at 124 k-points) on 4 vCPUs (AMD EPYC), summing to 28 s.", "Our DFT code, HSE06 single point with band energies (6 atoms, 243 k-points, bands at 1 k-point): 45 s on 16 vCPUs (AMD EPYC).", "Our DFT code, HSE06 single point (6 atoms, 243 k-points): 25 s on 16 vCPUs (AMD EPYC).", "Our DFT code, r²SCAN DFPT Γ-point phonons, permittivity and Born charges with their ground state (6 atoms, 300 k-points, further k-points of its own for the field's response): 20 s on 16 vCPUs (AMD EPYC).", "pydefect, finite-size charge corrections, 6 runs: 2 to 3 s each on 4 vCPUs (Intel Xeon), summing to 16 s.", "Its runs, timed or not, include those on the perfect crystal, and the semilocal search for the defect's structures."]}}